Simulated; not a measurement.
{"formula": "AlNbO4", "space_group": "C2/m", "property": "core-level binding energy in X-ray photoemission", "of": {"line": "Nb 3d5/2"}, "method": {"name": "HSE06 without the valence electrons' spin–orbit coupling, with a core electron taken out of one atom in a supercell of 72 atoms, and the valence electrons relaxed (ΔSCF)", "program": "dft", "known_error": "In our tests without moments, this calculation in HSE06 put 15 measured lines of elements past Ti too low by 0.4 to 2.8 eV, so only differences between one element's crystals should be set against measurements."}, "notes": ["The hole leaves the supercell charged. The DFT code adds 0.55 eV for its periodic images, with the electrons' permittivity of 3.6 to 4.1 that it gives in r²SCAN.", "Counted from the valence band's top, an energy tells as much of that top as of the atom's charge, and a spectrum that is counted from the Fermi level would lie higher.", "The energies are the calculation's own, with no measured line to set their scale. In the supercell, the DFT code's search for a lower state of the electrons was off. Satellites, vibrations and surfaces are left out.", "The remaining notes are on the crystal's structure and ground state.", "In a wide-gap oxide of Ti, V, Nb, Ta, Mo or W, the gap in r²SCAN is typically 0 to 15% below the measured edge of absorption, by our tests."], "structure": {"cell": {"a": 12.135, "b": 3.766, "c": 6.482, "beta": 107.77}, "sites": [["Al", "4i", 0.2021, 0, 0.3235], ["Nb", "4i", 0.1047, 0, 0.7369], ["O", "4i", 0.0572, 0, 0.3624], ["O", "4i", 0.1409, 0, 0.0265], ["O", "4i", 0.2631, 0, 0.6418], ["O", "4i", 0.3575, 0, 0.2964]], "relaxed_in": "r²SCAN", "starting_structure": "a calculated one from the Materials Project"}, "values": {"binding_energy_from_the_valence_band_top_eV": 202.88, "counted_from": "the valence band's top"}, "ground_state": {"method": "r²SCAN", "program": "dft", "energy_above_hull_meV_per_atom": 0, "magnetic_order": "none"}, "notes_on_the_results": {"notes": ["The same calculation in plain r²SCAN gives 204.70 eV. Part of that difference is the core's own, and alike in all of the element's crystals."]}, "run_times": {"this_property": ["HSE06 single point (12 atoms, 60 k-points): 11 s on 16 vCPUs (AMD EPYC).", "r²SCAN DFPT permittivity and Born charges with their ground state (12 atoms, 72 k-points, further k-points of its own for the field's response): 8 s on 16 vCPUs (AMD EPYC).", "pydefect, image-charge correction: 2 s on 4 vCPUs (Intel Xeon).", "HSE06 ΔSCF core-level binding energy from a ground state and a spin-polarised core-hole run (72 atoms, 9 k-points): 25 min on 16 vCPUs (AMD EPYC).", "r²SCAN single point (12 atoms, 54 k-points): 7 s on 4 vCPUs (AMD EPYC).", "r²SCAN ΔSCF core-level binding energy from a ground state and a spin-polarised core-hole run (72 atoms, 9 k-points): 57 s on 16 vCPUs (AMD EPYC).", "Together these used 7.0 vCPU-hours."]}}